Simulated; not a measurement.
{"formula": "Sr3IrAg", "space_group": "C2/m", "property": "Mössbauer parameters", "of": {"nucleus": "193Ir"}, "method": {"name": "r²SCAN", "program": "dft", "known_error": "These runs use the DFT code's usual PAW data, as the ground state did."}, "notes": ["The hyperfine field rests on the calculated magnetic order, leaves out its orbital and dipolar parts, which can be as large, and isn't given as a value. It has hardly been tested at this nucleus, and may be several times off.", "Spin–orbit coupling is left out, which can move the gradients at and beside Ir. In our tests it moved some heavy elements' by next to nothing, and Bi's in Bi₂Se₃ by over half.", "The gradients are those of the magnetic state, whose order, uneven filling of the orbitals or slight distortion can give a site a gradient or an asymmetry that the structure's symmetry forbids.", "The remaining notes are on the crystal's structure and ground state.", "r²SCAN can give a metal moments that are too large, or that the real one lacks, and can choose the wrong order."], "caution": "The crystal's structure or ground state is in some doubt; see the notes after the results.", "structure": {"cell": {"a": 17.296, "b": 4.481, "c": 8.974, "beta": 90.53}, "sites": [["Sr", "4i", 0.067, 0, 0.1895], ["Sr", "4i", 0.2335, 0, 0.8046], ["Sr", "4i", 0.3963, 0, 0.4358], ["Ir", "4i", 0.2289, 0, 0.4638], ["Ag", "4i", 0.4221, 0, 0.0713]], "relaxed_in": "r²SCAN", "starting_structure": "a calculated one from the Alexandria database"}, "values": {"sites": {"Ir": {"isomer_shift_mm_per_s": 2.21, "quadrupole_splitting_mm_per_s": 0.74, "Vzz_1e21_V_per_m2": 4.48, "asymmetry": 0.66, "Vzz_axis": "at 80° to its shortest bond (to Ir)", "contact_hyperfine_field_T": null}}}, "ground_state": {"method": "r²SCAN", "program": "dft", "energy_above_hull_meV_per_atom": 57, "magnetic_order": "ferromagnetic", "kind_of_order_is_decided_in_this_method": false}, "notes_on_the_results": {"notes": ["The parameters are for atoms at rest. Velocities are for the γ ray of 73 keV. The splitting has the sign of eQVzz, for the ground level's tabulated quadrupole moment Q of +751 mb (Stone, IAEA, INDC(NDS)-0833, 2021).", "At Ir the calculation gives a contact hyperfine field of −3.7 T, counted as positive along the crystal's net spin moment.", "The isomer shift is against Ir metal, from the density at the nucleus by a straight line that is fitted to the measured shifts of 7 sites. So few sites make the known error itself unsure, and five of them are complex ions, which we calculated in salts of our own choice.", "The remaining notes are on the crystal's structure and ground state.", "The magnetic order is undecided, since the lowest states are too close to rank with confidence."]}, "run_times": {"this_property": ["r²SCAN single point with electric field gradients (10 atoms, 1,260 k-points, spin-polarised): 3.3 min on 16 vCPUs (Intel Xeon).", "r²SCAN single point with electric field gradients on a coarser k-mesh as a check (10 atoms, 576 k-points, spin-polarised): 4.3 min on 16 vCPUs (Intel Xeon).", "Together these used 2.0 vCPU-hours."]}}